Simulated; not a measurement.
{"material": "TaPt₂ on GaN(10-10)", "family": "contacts to nitride semiconductors", "design": {"semiconductor": "GaN", "face": "(10-10)", "contact": "TaPt2"}, "name": "TaPt₂ on GaN(10-10)", "semiconductor": "GaN", "semiconductor_face": "(10-10)", "contact": "TaPt2", "contact_structure": "relaxed from COD 1523693", "contact_space_group": "Cmcm", "spin": "none, so any magnetic order is left out", "terminating_element": null, "segregated_element": null, "method": "Periodic cells of alternating semiconductor and contact, each with two interfaces and its own orientation of the contact, which takes the strain. The learned potential PET-MAD chose each cell's endings and arrangement. Our DFT code then relaxed all but the semiconductor's middle in r²SCAN (PAW, 480 eV). A barrier joins r²SCAN's Fermi level to the bulk's HSE06 band edges through the electrostatic potential in that middle, with spin–orbit coupling in the valence edge. It and the interface energy are means of the cell's two interfaces. The interface energy is against the bulk semiconductor and the strained contact, whose strain energy is the learned potential's, at the chemical potentials given, which are in the middle of any range that is left free, and against the pure element for any added atoms. That with no reservoir has each cell at the potentials that favour it least, of those that the two crystals allow. A relaxation has settled once its forces are under 0.12 eV/Å and the next step promises under 0.03 eV, or once they are under 0.35 eV/Å and two steps have gained under 0.03 eV.", "check_against_measurements": {"summary": "This method failed its comparison with measurements on such contacts. Against published electron barriers of 13 contacts on GaN and AlN, it was 1.16 eV off (root mean square), though studies of n-type and p-type layers differ by more than that among themselves. Within one study, the difference between two contacts was 1.00 eV off, which is worse than the 0.42 eV of predicting none. AlGaN₂, BN, most compounds and interface energies are unchecked. That comparison came before the search was made to favour stoichiometric faces, and a rerun of most of its cases was still worse than predicting none. The calculated gaps of GaN and AlN are 3.15 and 5.61 eV, against a measured 3.43 (Liu et al., MRS Proceedings) and 6.02 (Physical Review B 82, 075208, 2010). So these values are this method's, and aren't known to be a real contact's.", "properties": {}}, "notes": ["every interface is clean and at 0 K; the search lets the outer 3 to 4 Å of each crystal mix, which for a reactive metal can take up most or all of the contact, as that may be only 11 Å thick", "the search is short and can miss the lowest arrangement, and the barriers have no image lowering or band bending", "the k-mesh is shifted to leave out the zone's centre, so states at a band's very edge aren't sampled; a negative barrier means that the Fermi level lies in the band, and its size is rough", "VASP supplied the band edges' small steps from the k-mesh to the true extrema, and the spin–orbit shift", "in choosing the cells, any more or less N than a stoichiometric face has was priced at whichever end of the semiconductor's range of chemical potentials favours it least"], "electron_barrier_eV": 1.09, "hole_barrier_eV": 2.07, "hse06_band_gap_eV": 3.15, "interface_energy_J_per_m2": 1.73, "interface_energy_with_no_reservoir_J_per_m2": 1.8, "values_are": "means over the cells", "cells_without_a_result": 0, "barrier_standard_error_eV": 0.21, "barrier_standard_error_is": "from these cells' scatter", "chemical_potentials_against_the_elements_eV": {"Ga": -0.65, "N": -0.65, "Ta": -1.23, "Pt": -0.61}, "cells": [{"contact_face": "(110)", "contact_strains_percent": [1.9, -6.4], "area_angstrom2": 66.2, "formula": "Ga59N59Pt36Ta19", "electron_barrier_eV": 0.88, "hole_barrier_eV": 2.27, "interface_energy_J_per_m2": 1.5, "rough_electron_barriers_at_the_semiconductors_upper_and_lower_faces_from_the_field_in_its_middle_eV": [0.75, 1.0], "k_mesh": [4, 4, 1], "largest_force_eV_per_angstrom": 0.077, "relaxation_settled": true, "thickest_mixed_layer_angstrom": 0.3, "contact_atoms": 55, "contact_atoms_over_3.6_angstrom_from_the_semiconductors": 33, "structure_from_the_learned_potential": {"lattice_angstrom": [[-6.377, 0.0, 0.0], [-3.188, -10.388, 0.0], [-0.759, 0.767, 34.317]], "species": ["Pt", "Pt", "Pt", "Ta", "Ta", "Ta", "Pt", "Pt", "Pt", "Pt", "Pt", "Ta", "Pt", "Pt", "Pt", "Ta", "Ta", "Ta", "Pt", "N", "Ga", "N", "N", "Ga", "Ga", "N", "Ga", "Ga", "N", "Ga", "Ga", "N", "N", "Ga", "N", "N", "N", "N", "Ga", "N", "Ga", "Ga", "Ga", "Ga", "N", "Ga", "N", "Ga", "N", "Ga", "N", "Ga", "N", "Ga", "N", "Ga", "N", "Ga", "N", "Ga", "N", "Ga", "N", "Ga", "N", "Ga", "N", "Ga", "N", "Ga", "N", "Ga", "N", "Ga", "N", "Ga", "N", "Ga", "N", "Ga", "N", "Ga", "N", "Ga", "N", "Ga", "N", "Ga", "N", "Ga", "N", "Ga", "N", "Ga", "N", "Ga", "N", "Ga", "N", "Ga", "N", "Ga", "N", "Ga", "N", "Ga", "N", "Ga", "N", "Ga", "N", "Ga", "Ga", "N", "N", "N", "Ga", "N", "Ga", "Ga", "Ga", "N", "N", "Ga", "N", "N", "Ga", "N", "N", "Ga", "Ga", "N", "Ga", "N", "Ta", "N", "Ga", "Ga", "Pt", "Pt", "Ta", "Ta", "Pt", "Pt", "Pt", "Pt", "Pt", "Pt", "Pt", "Ta", "Ta", "Ta", "Pt", "Pt", "Pt", "Pt", "Pt", "Pt", "Ta", "Ta", "Ta", "Pt", "Pt", "Pt", "Pt", "Pt", "Pt", "Ta", "Ta", "Ta", "Pt", "Pt", "Pt"], "cartesian_positions_angstrom": [[-1.702, -5.029, -14.421], [-4.884, -8.493, -14.39], [-4.894, -1.596, -14.402], [-7.318, -7.544, -13.641], [-0.835, -0.596, -13.536], [-4.038, -4.004, -13.533], [-6.712, -3.079, -12.887], [-3.445, -6.486, -12.886], [-6.449, -10.082, -12.773], [-6.058, -5.607, -12.372], [-9.104, -9.138, -12.297], [-5.038, -8.139, -11.534], [-4.602, -2.523, -11.32], [-1.916, -1.772, -11.086], [-7.926, -7.039, -10.94], [-1.439, -4.483, -10.597], [-4.384, -0.01, -10.47], [-4.727, -5.124, -10.21], [-3.695, -10.113, -9.868], [-4.81, -7.037, -9.806], [-6.349, -2.217, -9.383], [-6.369, -4.503, -9.235], [-3.062, -4.558, -9.228], [-3.086, -7.814, -9.168], [-3.221, -2.526, -9.176], [-6.439, -9.643, -9.12], [-6.552, -7.687, -9.066], [-0.025, 0.001, -7.428], [-6.365, -1.993, -7.404], [-3.145, -5.224, -7.342], [-6.382, -5.164, -7.319], [-3.192, -1.949, -7.356], [-3.162, -7.162, -7.33], [-3.183, 0.013, -7.335], [-6.404, -7.109, -7.265], [-4.756, -4.558, -6.473], [-1.591, -4.539, -6.439], [-7.995, -9.764, -6.447], [-1.576, -2.586, -6.455], [-4.785, -9.748, -6.428], [-4.792, -2.598, -6.448], [-4.776, -7.798, -6.43], [-7.983, -7.818, -6.378], [-1.594, -5.19, -4.578], [-7.975, -7.142, -4.58], [-4.779, -5.193, -4.593], [-4.781, -7.146, -4.606], [-7.977, -10.395, -4.593], [-4.784, -1.965, -4.617], [-4.78, -10.388, -4.586], [-1.593, -1.958, -4.62], [-3.188, -7.789, -3.682], [-3.188, -9.746, -3.682], [-6.377, -7.789, -3.682], [-6.377, -9.746, -3.682], [-6.377, -2.595, -3.682], [-6.377, -4.552, -3.682], [-3.188, -2.595, -3.682], [-3.188, -4.552, -3.682], [-6.377, -5.192, -1.841], [-6.377, -7.148, -1.841], [-3.188, -5.192, -1.841], [-3.188, -7.148, -1.841], [-6.377, -10.386, -1.841], [-3.188, -1.955, -1.841], [-3.188, -10.386, -1.841], [-6.377, -1.955, -1.841], [-7.971, -7.789, -0.92], [-7.971, -9.746, -0.92], [-4.783, -7.789, -0.92], [-4.783, -9.746, -0.92], [-4.783, -2.595, -0.92], [-4.783, -4.552, -0.92], [-1.594, -2.595, -0.92], [-1.594, -4.552, -0.92], [-4.783, -5.192, 0.92], [-4.783, -7.148, 0.92], [-1.594, -5.192, 0.92], [-7.971, -7.148, 0.92], [-4.783, -10.386, 0.92], [-1.594, -1.955, 0.92], [-7.971, -10.386, 0.92], [-4.783, -1.955, 0.92], [-6.377, -7.789, 1.841], [-6.377, -9.746, 1.841], [-3.188, -7.789, 1.841], [-3.188, -9.746, 1.841], [-3.188, -2.595, 1.841], [-3.188, -4.552, 1.841], [-6.377, -2.595, 1.841], [-6.377, -4.552, 1.841], [-3.188, -5.192, 3.682], [-3.188, -7.148, 3.682], [-6.377, -5.192, 3.682], [-6.377, -7.148, 3.682], [-3.188, -10.386, 3.682], [-6.377, -1.955, 3.682], [-6.377, -10.386, 3.682], [-3.188, -1.955, 3.682], [-4.783, -7.78, 4.585], [-4.784, -9.734, 4.587], [-7.968, -7.787, 4.598], [-7.968, -9.745, 4.61], [-1.598, -2.612, 4.556], [-1.595, -4.566, 4.624], [-4.779, -2.596, 4.586], [-4.784, -4.553, 4.63], [-1.596, -0.003, 6.396], [-1.607, -1.955, 6.372], [-4.771, 0.005, 6.439], [-4.782, -7.133, 6.437], [-7.972, -5.204, 6.466], [-4.788, -5.181, 6.475], [-4.778, -1.959, 6.439], [-7.962, -7.155, 6.469], [-3.205, -9.728, 7.316], [-6.414, -2.614, 7.262], [-6.347, -9.734, 7.36], [-3.206, -7.788, 7.332], [-6.346, -7.786, 7.353], [-3.159, -2.594, 7.315], [-3.18, -4.555, 7.418], [-6.393, -4.571, 7.428], [-0.038, 0.049, 9.133], [-6.492, -1.894, 9.035], [-3.112, -1.888, 9.137], [-3.128, 0.054, 9.201], [-3.239, -7.174, 9.2], [-6.322, -7.17, 9.253], [-3.191, -5.166, 9.281], [-6.44, -5.116, 9.334], [-7.968, -9.649, 9.977], [-4.836, -2.377, 9.838], [-4.797, -4.324, 10.088], [-7.968, -7.689, 10.214], [-4.75, -9.754, 10.246], [-1.576, -2.594, 10.174], [-4.768, -7.684, 10.519], [-1.703, -4.831, 11.207], [-5.109, -0.757, 11.663], [-4.422, -4.011, 12.028], [-1.232, -0.13, 12.083], [-7.387, -7.186, 12.602], [-3.728, -6.48, 12.54], [-6.733, -2.732, 12.601], [-2.946, -2.113, 13.123], [-6.59, -9.752, 13.092], [-2.856, -8.976, 13.454], [-5.893, -5.255, 13.754], [-2.075, -4.612, 14.081], [-5.26, -7.924, 14.247], [-5.2, -1.12, 14.296], [-4.29, -3.467, 15.167], [-1.241, -0.124, 15.053], [-7.557, -6.949, 15.302], [-6.961, -9.668, 15.805], [-3.767, -6.186, 15.528], [-7.021, -2.825, 15.42], [-2.882, -1.768, 16.531], [-2.982, -8.712, 16.442], [-6.082, -5.144, 16.52], [-5.464, -0.987, 17.008], [-5.376, -7.788, 17.047], [-2.179, -4.394, 17.02], [-1.452, 0.014, 17.95], [-7.78, -6.91, 18.02], [-4.561, -3.421, 18.006], [-7.097, -9.532, 18.533], [-3.878, -6.065, 18.506], [-7.091, -2.601, 18.575], [-3.068, -1.577, 19.463], [-3.081, -8.582, 19.285], [-6.206, -5.062, 19.33]]}, "structure_relaxed_in_r2scan": {"lattice_angstrom": [[-6.377, 0.0, 0.0], [-3.188, -10.388, 0.0], [-0.825, 0.572, 34.36]], "species": ["Pt", "Pt", "Pt", "Ta", "Ta", "Ta", "Pt", "Pt", "Pt", "Pt", "Pt", "Ta", "Pt", "Pt", "Pt", "Ta", "Ta", "Ta", "Pt", "N", "Ga", "N", "N", "Ga", "Ga", "N", "Ga", "Ga", "N", "Ga", "Ga", "N", "N", "Ga", "N", "N", "N", "N", "Ga", "N", "Ga", "Ga", "Ga", "Ga", "N", "Ga", "N", "Ga", "N", "Ga", "N", "Ga", "N", "Ga", "N", "Ga", "N", "Ga", "N", "Ga", "N", "Ga", "N", "Ga", "N", "Ga", "N", "Ga", "N", "Ga", "N", "Ga", "N", "Ga", "N", "Ga", "N", "Ga", "N", "Ga", "N", "Ga", "N", "Ga", "N", "Ga", "N", "Ga", "N", "Ga", "N", "Ga", "N", "Ga", "N", "Ga", "N", "Ga", "N", "Ga", "N", "Ga", "N", "Ga", "N", "Ga", "N", "Ga", "N", "Ga", "N", "Ga", "Ga", "N", "N", "N", "Ga", "N", "Ga", "Ga", "Ga", "N", "N", "Ga", "N", "N", "Ga", "N", "N", "Ga", "Ga", "N", "Ga", "N", "Ta", "N", "Ga", "Ga", "Pt", "Pt", "Ta", "Ta", "Pt", "Pt", "Pt", "Pt", "Pt", "Pt", "Pt", "Ta", "Ta", "Ta", "Pt", "Pt", "Pt", "Pt", "Pt", "Pt", "Ta", "Ta", "Ta", "Pt", "Pt", "Pt", "Pt", "Pt", "Pt", "Ta", "Ta", "Ta", "Pt", "Pt", "Pt"], "cartesian_positions_angstrom": [[-1.636, -4.957, -14.502], [-4.833, -8.426, -14.458], [-4.815, -1.505, -14.313], [-7.26, -7.443, -13.666], [-0.837, -0.518, -13.568], [-3.92, -3.924, -13.577], [-6.772, -2.998, -12.93], [-3.379, -6.475, -13.022], [-6.343, -9.946, -12.694], [-5.969, -5.516, -12.348], [-8.981, -9.157, -12.325], [-4.902, -8.103, -11.604], [-4.654, -2.658, -11.345], [-1.992, -1.714, -11.095], [-7.945, -6.95, -10.956], [-1.385, -4.445, -10.58], [-4.321, -0.14, -10.483], [-4.673, -5.15, -10.158], [-3.608, -10.083, -9.925], [-4.804, -7.082, -9.832], [-6.396, -2.152, -9.375], [-6.321, -4.525, -9.199], [-3.02, -4.528, -9.167], [-3.055, -7.805, -9.162], [-3.25, -2.553, -9.191], [-6.504, -9.654, -9.118], [-6.563, -7.706, -9.11], [-0.042, 0.021, -7.463], [-6.379, -1.98, -7.382], [-3.136, -5.219, -7.326], [-6.378, -5.17, -7.324], [-3.201, -1.95, -7.359], [-3.169, -7.156, -7.314], [-3.205, 0.012, -7.345], [-6.403, -7.114, -7.284], [-4.755, -4.556, -6.453], [-1.58, -4.538, -6.42], [-8.009, -9.757, -6.439], [-1.585, -2.584, -6.461], [-4.801, -9.744, -6.431], [-4.801, -2.594, -6.454], [-4.786, -7.798, -6.441], [-7.979, -7.812, -6.388], [-1.592, -5.191, -4.585], [-7.973, -7.142, -4.571], [-4.779, -5.195, -4.602], [-4.782, -7.147, -4.596], [-7.98, -10.395, -4.607], [-4.784, -1.964, -4.604], [-4.781, -10.387, -4.603], [-1.595, -1.957, -4.606], [-3.188, -7.789, -3.682], [-3.188, -9.746, -3.682], [-6.377, -7.789, -3.682], [-6.377, -9.746, -3.682], [-6.377, -2.595, -3.682], [-6.377, -4.552, -3.682], [-3.188, -2.595, -3.682], [-3.188, -4.552, -3.682], [-6.377, -5.192, -1.841], [-6.377, -7.148, -1.841], [-3.188, -5.192, -1.841], [-3.188, -7.148, -1.841], [-6.377, -10.386, -1.841], [-3.188, -1.955, -1.841], [-3.188, -10.386, -1.841], [-6.377, -1.955, -1.841], [-7.971, -7.789, -0.92], [-7.971, -9.746, -0.92], [-4.783, -7.789, -0.92], [-4.783, -9.746, -0.92], [-4.783, -2.595, -0.92], [-4.783, -4.552, -0.92], [-1.594, -2.595, -0.92], [-1.594, -4.552, -0.92], [-4.783, -5.192, 0.92], [-4.783, -7.148, 0.92], [-1.594, -5.192, 0.92], [-7.971, -7.148, 0.92], [-4.783, -10.386, 0.92], [-1.594, -1.955, 0.92], [-7.971, -10.386, 0.92], [-4.783, -1.955, 0.92], [-6.377, -7.789, 1.841], [-6.377, -9.746, 1.841], [-3.188, -7.789, 1.841], [-3.188, -9.746, 1.841], [-3.188, -2.595, 1.841], [-3.188, -4.552, 1.841], [-6.377, -2.595, 1.841], [-6.377, -4.552, 1.841], [-3.188, -5.192, 3.682], [-3.188, -7.148, 3.682], [-6.377, -5.192, 3.682], [-6.377, -7.148, 3.682], [-3.188, -10.386, 3.682], [-6.377, -1.955, 3.682], [-6.377, -10.386, 3.682], [-3.188, -1.955, 3.682], [-4.783, -7.781, 4.593], [-4.783, -9.734, 4.578], [-7.968, -7.785, 4.608], [-7.968, -9.743, 4.602], [-1.598, -2.61, 4.568], [-1.594, -4.564, 4.616], [-4.779, -2.596, 4.594], [-4.783, -4.552, 4.622], [-1.59, 0.001, 6.401], [-1.603, -1.951, 6.372], [-4.769, 0.011, 6.445], [-4.776, -7.126, 6.43], [-7.967, -5.194, 6.475], [-4.781, -5.175, 6.486], [-4.771, -1.952, 6.429], [-7.956, -7.148, 6.463], [-3.203, -9.722, 7.307], [-6.403, -2.604, 7.277], [-6.341, -9.723, 7.338], [-3.202, -7.782, 7.343], [-6.337, -7.778, 7.362], [-3.158, -2.587, 7.334], [-3.176, -4.548, 7.416], [-6.385, -4.559, 7.42], [-0.028, 0.057, 9.146], [-6.476, -1.886, 9.038], [-3.112, -1.875, 9.137], [-3.125, 0.064, 9.196], [-3.235, -7.147, 9.188], [-6.277, -7.136, 9.241], [-3.184, -5.145, 9.303], [-6.432, -5.092, 9.349], [-7.956, -9.601, 9.92], [-4.827, -2.363, 9.877], [-4.788, -4.315, 10.102], [-7.934, -7.664, 10.185], [-4.75, -9.741, 10.219], [-1.569, -2.594, 10.194], [-4.721, -7.668, 10.515], [-1.702, -4.818, 11.214], [-5.143, -0.747, 11.687], [-4.494, -3.959, 12.081], [-1.279, -0.131, 12.082], [-7.467, -7.205, 12.561], [-3.781, -6.45, 12.568], [-6.808, -2.698, 12.609], [-2.988, -2.135, 13.143], [-6.628, -9.736, 13.093], [-2.897, -8.982, 13.42], [-5.961, -5.268, 13.744], [-2.104, -4.599, 14.104], [-5.309, -7.929, 14.268], [-5.232, -1.087, 14.337], [-4.376, -3.47, 15.147], [-1.302, -0.096, 15.021], [-7.609, -7.007, 15.276], [-6.988, -9.708, 15.871], [-3.796, -6.219, 15.497], [-7.052, -2.798, 15.432], [-2.91, -1.826, 16.52], [-3.016, -8.752, 16.459], [-6.135, -5.193, 16.511], [-5.467, -1.051, 17.087], [-5.415, -7.806, 17.056], [-2.203, -4.43, 16.992], [-1.478, -0.068, 17.923], [-7.835, -6.948, 18.007], [-4.603, -3.542, 17.944], [-7.137, -9.61, 18.577], [-3.904, -6.132, 18.508], [-7.068, -2.639, 18.631], [-3.123, -1.683, 19.365], [-3.107, -8.688, 19.269], [-6.227, -5.132, 19.371]]}}, {"contact_face": "(100)", "contact_strains_percent": [2.3, -5.9], "area_angstrom2": 66.2, "formula": "Ga64N64Pt36Ta18", "electron_barrier_eV": 1.3, "hole_barrier_eV": 1.86, "interface_energy_J_per_m2": 1.96, "k_mesh": [4, 4, 1], "largest_force_eV_per_angstrom": 0.085, "relaxation_settled": true, "thickest_mixed_layer_angstrom": 0.5, "contact_atoms": 54, "contact_atoms_over_3.6_angstrom_from_the_semiconductors": 36, "structure_from_the_learned_potential": {"lattice_angstrom": [[-6.377, 0.0, 0.0], [-3.188, -10.388, 0.0], [3.203, 4.328, 35.865]], "species": ["Pt", "Pt", "Pt", "Pt", "Pt", "Pt", "Ta", "Ta", "Ta", "Ta", "Ta", "Ta", "Pt", "Pt", "Pt", "Pt", "Pt", "Pt", "Ga", "Ga", "N", "N", "N", "N", "Ga", "Ga", "Ga", "Ga", "N", "N", "Ga", "Ga", "N", "N", "N", "Ga", "N", "Ga", "N", "N", "Ga", "Ga", "N", "N", "Ga", "Ga", "N", "N", "Ga", "Ga", "Ga", "N", "Ga", "N", "Ga", "N", "Ga", "N", "Ga", "N", "Ga", "N", "Ga", "N", "Ga", "N", "Ga", "N", "Ga", "N", "Ga", "N", "Ga", "N", "Ga", "N", "Ga", "N", "Ga", "N", "Ga", "N", "Ga", "N", "Ga", "N", "Ga", "N", "Ga", "N", "Ga", "N", "Ga", "N", "Ga", "N", "Ga", "N", "Ga", "N", "Ga", "N", "Ga", "N", "Ga", "N", "Ga", "N", "Ga", "N", "Ga", "N", "Ga", "N", "Ga", "Ga", "N", "N", "N", "Ga", "N", "Ga", "Ga", "Ga", "N", "N", "Ga", "Ga", "N", "N", "N", "N", "Ga", "Ga", "N", "N", "Ga", "Ga", "Ga", "N", "Ga", "Ga", "N", "N", "Ga", "Pt", "N", "Pt", "Pt", "Pt", "Pt", "Pt", "Ta", "Ta", "Ta", "Ta", "Ta", "Ta", "Pt", "Pt", "Pt", "Pt", "Pt", "Pt", "Pt", "Pt", "Pt", "Pt", "Pt", "Pt", "Ta", "Ta", "Ta", "Ta", "Ta", "Ta", "Pt", "Pt", "Pt", "Pt", "Pt", "Pt"], "cartesian_positions_angstrom": [[-1.615, -4.737, -15.207], [-4.762, -4.69, -15.214], [-1.569, -1.009, -14.734], [-4.793, -8.453, -14.747], [-4.809, -0.992, -14.777], [-7.96, -8.437, -14.822], [-6.38, -3.024, -13.828], [-3.192, -2.997, -13.818], [-6.377, -6.437, -13.787], [-3.193, -6.452, -13.778], [-3.184, -9.895, -13.122], [-6.391, -9.911, -13.144], [-1.601, -4.723, -12.472], [-4.777, -4.728, -12.474], [-1.581, -1.623, -12.114], [-4.793, -1.626, -12.13], [-4.793, -7.888, -12.065], [-7.963, -7.886, -12.08], [-7.972, -10.314, -10.115], [-4.784, -10.313, -10.111], [-4.784, -7.184, -10.079], [-7.971, -7.182, -10.084], [-1.594, -1.888, -10.042], [-4.784, -1.89, -10.053], [-4.783, -5.201, -10.083], [-7.971, -5.2, -10.082], [-3.189, -2.608, -9.232], [-6.377, -2.608, -9.229], [-3.189, -9.727, -9.201], [-6.38, -9.727, -9.201], [-3.188, -7.79, -9.18], [-6.378, -7.791, -9.177], [-6.378, -4.557, -9.158], [-3.19, -4.557, -9.158], [-3.19, -1.969, -7.377], [-6.377, -0.02, -7.352], [-6.376, -1.968, -7.376], [-3.19, -0.02, -7.352], [-3.189, -7.148, -7.348], [-6.378, -7.148, -7.347], [-6.377, -5.191, -7.322], [-3.189, -5.191, -7.322], [-4.784, -9.753, -6.451], [-7.972, -9.752, -6.45], [-4.782, -2.597, -6.442], [-1.594, -2.596, -6.442], [-4.783, -4.552, -6.422], [-1.595, -4.551, -6.422], [-4.783, -7.794, -6.431], [-7.972, -7.793, -6.43], [-1.594, -5.193, -4.587], [-7.972, -7.151, -4.599], [-4.782, -5.193, -4.587], [-4.783, -7.151, -4.6], [-7.971, -10.387, -4.597], [-4.783, -1.955, -4.606], [-4.782, -10.387, -4.597], [-1.595, -1.955, -4.606], [-3.188, -7.789, -3.682], [-3.188, -9.746, -3.682], [-6.377, -7.789, -3.682], [-6.377, -9.746, -3.682], [-6.377, -2.595, -3.682], [-6.377, -4.552, -3.682], [-3.188, -2.595, -3.682], [-3.188, -4.552, -3.682], [-6.377, -5.192, -1.841], [-6.377, -7.148, -1.841], [-3.188, -5.192, -1.841], [-3.188, -7.148, -1.841], [-6.377, -10.386, -1.841], [-3.188, -1.955, -1.841], [-3.188, -10.386, -1.841], [-6.377, -1.955, -1.841], [-7.971, -7.789, -0.92], [-7.971, -9.746, -0.92], [-4.783, -7.789, -0.92], [-4.783, -9.746, -0.92], [-4.783, -2.595, -0.92], [-4.783, -4.552, -0.92], [-1.594, -2.595, -0.92], [-1.594, -4.552, -0.92], [-4.783, -5.192, 0.92], [-4.783, -7.148, 0.92], [-1.594, -5.192, 0.92], [-7.971, -7.148, 0.92], [-4.783, -10.386, 0.92], [-1.594, -1.955, 0.92], [-7.971, -10.386, 0.92], [-4.783, -1.955, 0.92], [-6.377, -7.789, 1.841], [-6.377, -9.746, 1.841], [-3.188, -7.789, 1.841], [-3.188, -9.746, 1.841], [-3.188, -2.595, 1.841], [-3.188, -4.552, 1.841], [-6.377, -2.595, 1.841], [-6.377, -4.552, 1.841], [-3.188, -5.192, 3.682], [-3.188, -7.148, 3.682], [-6.377, -5.192, 3.682], [-6.377, -7.148, 3.682], [-3.188, -10.386, 3.682], [-6.377, -1.955, 3.682], [-6.377, -10.386, 3.682], [-3.188, -1.955, 3.682], [-4.782, -7.788, 4.584], [-4.783, -9.747, 4.593], [-7.97, -7.779, 4.586], [-7.971, -9.738, 4.587], [-1.594, -2.6, 4.602], [-1.594, -4.556, 4.635], [-4.782, -2.6, 4.584], [-4.783, -4.555, 4.614], [-4.782, 0.007, 6.411], [-1.594, -0.004, 6.421], [-7.97, -7.131, 6.418], [-4.782, -7.14, 6.415], [-4.782, -1.95, 6.416], [-4.782, -5.19, 6.46], [-1.594, -1.968, 6.456], [-7.97, -5.178, 6.499], [-6.378, -7.772, 7.308], [-3.185, -7.772, 7.308], [-3.187, -9.732, 7.322], [-6.378, -9.732, 7.323], [-6.349, -2.61, 7.339], [-3.215, -2.61, 7.339], [-3.215, -4.558, 7.437], [-6.35, -4.558, 7.436], [-6.381, -7.137, 9.141], [-3.18, -7.138, 9.141], [-6.372, 0.002, 9.143], [-3.191, 0.002, 9.145], [-6.334, -1.934, 9.166], [-3.23, -1.934, 9.166], [-3.259, -5.191, 9.333], [-6.3, -5.189, 9.336], [-4.78, -7.784, 10.016], [-4.781, -9.739, 10.01], [-1.594, -2.558, 9.932], [-7.968, -7.804, 10.045], [-1.593, -4.493, 10.036], [-7.971, -9.78, 10.051], [-4.78, -2.434, 10.258], [-4.781, -4.558, 11.514], [-1.594, -1.937, 11.778], [-4.783, -0.137, 12.024], [-4.768, -10.176, 12.08], [-1.592, -4.492, 12.119], [-4.78, -7.371, 12.409], [-7.956, -7.417, 12.437], [-6.403, -2.148, 13.069], [-3.132, -2.121, 13.1], [-6.342, -5.648, 13.718], [-3.209, -5.661, 13.729], [-6.388, -9.073, 13.809], [-3.166, -9.043, 13.817], [-4.767, -3.663, 14.524], [-1.551, -0.683, 14.757], [-1.595, -3.658, 14.757], [-4.802, -0.664, 14.705], [-4.796, -7.399, 15.165], [-7.94, -7.29, 15.17], [-6.276, -5.383, 16.432], [-3.266, -2.148, 16.597], [-3.159, -9.252, 16.517], [-3.256, -5.419, 16.44], [-6.26, -2.203, 16.606], [-6.389, -9.29, 16.508], [-4.759, -3.907, 18.068], [-1.577, -0.466, 17.941], [-7.952, -7.331, 17.805], [-4.779, -7.329, 17.848], [-1.594, -3.88, 17.835], [-4.783, -0.445, 18.002], [-6.442, -5.658, 19.204], [-3.12, -2.295, 19.39], [-3.163, -8.852, 19.311], [-3.108, -5.705, 19.219], [-6.423, -2.325, 19.394], [-6.374, -8.888, 19.302]]}, "structure_relaxed_in_r2scan": {"lattice_angstrom": [[-6.377, 0.0, 0.0], [-3.188, -10.388, 0.0], [3.177, 4.371, 35.821]], "species": ["Pt", "Pt", "Pt", "Pt", "Pt", "Pt", "Ta", "Ta", "Ta", "Ta", "Ta", "Ta", "Pt", "Pt", "Pt", "Pt", "Pt", "Pt", "Ga", "Ga", "N", "N", "N", "N", "Ga", "Ga", "Ga", "Ga", "N", "N", "Ga", "Ga", "N", "N", "N", "Ga", "N", "Ga", "N", "N", "Ga", "Ga", "N", "N", "Ga", "Ga", "N", "N", "Ga", "Ga", "Ga", "N", "Ga", "N", "Ga", "N", "Ga", "N", "Ga", "N", "Ga", "N", "Ga", "N", "Ga", "N", "Ga", "N", "Ga", "N", "Ga", "N", "Ga", "N", "Ga", "N", "Ga", "N", "Ga", "N", "Ga", "N", "Ga", "N", "Ga", "N", "Ga", "N", "Ga", "N", "Ga", "N", "Ga", "N", "Ga", "N", "Ga", "N", "Ga", "N", "Ga", "N", "Ga", "N", "Ga", "N", "Ga", "N", "Ga", "N", "Ga", "N", "Ga", "N", "Ga", "Ga", "N", "N", "N", "Ga", "N", "Ga", "Ga", "Ga", "N", "N", "Ga", "Ga", "N", "N", "N", "N", "Ga", "Ga", "N", "N", "Ga", "Ga", "Ga", "N", "Ga", "Ga", "N", "N", "Ga", "Pt", "N", "Pt", "Pt", "Pt", "Pt", "Pt", "Ta", "Ta", "Ta", "Ta", "Ta", "Ta", "Pt", "Pt", "Pt", "Pt", "Pt", "Pt", "Pt", "Pt", "Pt", "Pt", "Pt", "Pt", "Ta", "Ta", "Ta", "Ta", "Ta", "Ta", "Pt", "Pt", "Pt", "Pt", "Pt", "Pt"], "cartesian_positions_angstrom": [[-1.598, -4.742, -15.189], [-4.761, -4.699, -15.189], [-1.566, -1.071, -14.834], [-4.795, -8.363, -14.774], [-4.794, -1.079, -14.839], [-7.976, -8.338, -14.797], [-6.375, -3.018, -13.826], [-3.18, -2.999, -13.822], [-6.371, -6.421, -13.753], [-3.192, -6.426, -13.751], [-3.18, -9.909, -13.264], [-6.377, -9.92, -13.279], [-1.596, -4.701, -12.45], [-4.774, -4.7, -12.45], [-1.588, -1.583, -12.132], [-4.791, -1.593, -12.136], [-4.784, -7.932, -12.045], [-7.96, -7.924, -12.053], [-7.972, -10.295, -10.133], [-4.784, -10.292, -10.13], [-4.784, -7.171, -10.055], [-7.971, -7.17, -10.057], [-1.594, -1.866, -10.053], [-4.784, -1.868, -10.055], [-4.783, -5.215, -10.073], [-7.972, -5.214, -10.073], [-3.189, -2.593, -9.245], [-6.378, -2.593, -9.243], [-3.188, -9.715, -9.201], [-6.379, -9.715, -9.202], [-3.188, -7.778, -9.173], [-6.378, -7.778, -9.172], [-6.378, -4.544, -9.158], [-3.189, -4.544, -9.159], [-3.188, -1.959, -7.374], [-6.377, -0.012, -7.364], [-6.377, -1.958, -7.374], [-3.189, -0.012, -7.364], [-3.188, -7.138, -7.333], [-6.377, -7.138, -7.332], [-6.377, -5.181, -7.326], [-3.189, -5.181, -7.327], [-4.783, -9.747, -6.447], [-7.971, -9.748, -6.447], [-4.783, -2.592, -6.45], [-1.594, -2.591, -6.45], [-4.782, -4.545, -6.417], [-1.595, -4.545, -6.417], [-4.782, -7.79, -6.432], [-7.971, -7.79, -6.431], [-1.594, -5.194, -4.59], [-7.971, -7.151, -4.594], [-4.783, -5.194, -4.59], [-4.782, -7.151, -4.594], [-7.971, -10.389, -4.602], [-4.783, -1.955, -4.604], [-4.783, -10.389, -4.602], [-1.594, -1.955, -4.604], [-3.188, -7.789, -3.682], [-3.188, -9.746, -3.682], [-6.377, -7.789, -3.682], [-6.377, -9.746, -3.682], [-6.377, -2.595, -3.682], [-6.377, -4.552, -3.682], [-3.188, -2.595, -3.682], [-3.188, -4.552, -3.682], [-6.377, -5.192, -1.841], [-6.377, -7.148, -1.841], [-3.188, -5.192, -1.841], [-3.188, -7.148, -1.841], [-6.377, -10.386, -1.841], [-3.188, -1.955, -1.841], [-3.188, -10.386, -1.841], [-6.377, -1.955, -1.841], [-7.971, -7.789, -0.92], [-7.971, -9.746, -0.92], [-4.783, -7.789, -0.92], [-4.783, -9.746, -0.92], [-4.783, -2.595, -0.92], [-4.783, -4.552, -0.92], [-1.594, -2.595, -0.92], [-1.594, -4.552, -0.92], [-4.783, -5.192, 0.92], [-4.783, -7.148, 0.92], [-1.594, -5.192, 0.92], [-7.971, -7.148, 0.92], [-4.783, -10.386, 0.92], [-1.594, -1.955, 0.92], [-7.971, -10.386, 0.92], [-4.783, -1.955, 0.92], [-6.377, -7.789, 1.841], [-6.377, -9.746, 1.841], [-3.188, -7.789, 1.841], [-3.188, -9.746, 1.841], [-3.188, -2.595, 1.841], [-3.188, -4.552, 1.841], [-6.377, -2.595, 1.841], [-6.377, -4.552, 1.841], [-3.188, -5.192, 3.682], [-3.188, -7.148, 3.682], [-6.377, -5.192, 3.682], [-6.377, -7.148, 3.682], [-3.188, -10.386, 3.682], [-6.377, -1.955, 3.682], [-6.377, -10.386, 3.682], [-3.188, -1.955, 3.682], [-4.782, -7.791, 4.587], [-4.783, -9.75, 4.589], [-7.971, -7.784, 4.587], [-7.971, -9.741, 4.584], [-1.594, -2.602, 4.606], [-1.594, -4.557, 4.628], [-4.783, -2.602, 4.59], [-4.783, -4.556, 4.61], [-4.783, 0.001, 6.416], [-1.595, -0.008, 6.424], [-7.97, -7.135, 6.411], [-4.782, -7.142, 6.411], [-4.782, -1.953, 6.418], [-4.782, -5.192, 6.463], [-1.594, -1.969, 6.455], [-7.97, -5.184, 6.497], [-6.379, -7.781, 7.307], [-3.184, -7.782, 7.308], [-3.188, -9.738, 7.316], [-6.378, -9.737, 7.316], [-6.35, -2.609, 7.354], [-3.214, -2.609, 7.356], [-3.208, -4.558, 7.425], [-6.356, -4.557, 7.425], [-6.385, -7.148, 9.132], [-3.176, -7.151, 9.133], [-6.368, 0.007, 9.152], [-3.199, 0.006, 9.151], [-6.333, -1.93, 9.178], [-3.23, -1.93, 9.179], [-3.243, -5.203, 9.323], [-6.315, -5.2, 9.325], [-4.781, -7.796, 10.007], [-4.784, -9.748, 10.008], [-1.593, -2.539, 9.955], [-7.968, -7.824, 10.049], [-1.592, -4.479, 10.046], [-7.972, -9.773, 10.041], [-4.783, -2.448, 10.286], [-4.773, -4.637, 11.386], [-1.595, -1.932, 11.844], [-4.79, -0.151, 12.041], [-4.785, -10.151, 12.07], [-1.602, -4.389, 12.121], [-4.787, -7.32, 12.392], [-7.97, -7.332, 12.43], [-6.424, -2.105, 13.178], [-3.154, -2.091, 13.163], [-6.325, -5.543, 13.723], [-3.241, -5.56, 13.731], [-6.41, -8.989, 13.794], [-3.167, -8.982, 13.799], [-4.764, -3.616, 14.666], [-1.604, -0.564, 14.745], [-1.601, -3.7, 14.818], [-4.796, -0.504, 14.792], [-4.802, -7.335, 15.148], [-7.966, -7.231, 15.17], [-6.31, -5.404, 16.458], [-3.171, -2.066, 16.56], [-3.191, -9.146, 16.509], [-3.253, -5.433, 16.469], [-6.378, -2.101, 16.555], [-6.405, -9.168, 16.502], [-4.78, -3.792, 17.944], [-1.597, -0.37, 17.92], [-7.967, -7.223, 17.895], [-4.791, -7.261, 17.9], [-1.607, -3.838, 17.858], [-4.795, -0.393, 17.923], [-6.39, -5.512, 19.25], [-3.163, -2.216, 19.353], [-3.167, -8.847, 19.3], [-3.206, -5.537, 19.268], [-6.421, -2.228, 19.349], [-6.391, -8.874, 19.295]]}}], "notes_on_the_results": {"notes": ["the search could add or remove atoms at the chemical potentials given, as if from a reservoir, and the interface energy includes what that gained; had the two crystals been their only source, with pure elements left over, the same cells would give 1.80 J/m², or less if those elements reacted in turn"]}, "run_times": ["structure search with the learned potential PET-MAD, 2 runs (173 to 182 atoms): 1,074 to 1,320 s each on 16 vCPUs (AMD EPYC).", "r²SCAN relaxation in our DFT code, 2 runs (173 to 182 atoms): 379 to 395 s each on 16 vCPUs (AMD EPYC).", "r²SCAN single point in our DFT code (173 atoms): 1,135 s on 16 vCPUs (AMD EPYC).", "r²SCAN single point in our DFT code (182 atoms): 327 s on 16 vCPUs (AMD EPYC)."]}